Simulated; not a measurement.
{"step": "MoCpN(CO)* → MoCpN* + CO*", "covered_by": "O*, 12 in the cell, or 10.7 a nm²", "abbreviations": {"Cp": "cyclopentadienyl, C5H5"}, "face": "Mo(110)", "about": "Part of a network of reactions for the thermal atomic layer deposition of Mo on itself. The slab was cut from the crystal at rev-vdW-DF2's lattice (a = 3.149 Å), and is 6.7 Å thick, with its lowest 50% of atoms held. In rev-vdW-DF2's tests of this slab with Cl, CO and an adatom, a finer k-mesh than the energies' moved an energy of adsorption by up to 0.03 eV (1.5%), a wider cell (where the site was the same) by 0.02 eV (0.8%), and more held layers by 0.02 eV (0.9%), where the percentages are of those energies' mean size. ", "method": "Plane-wave PAW DFT in our DFT code. rev-vdW-DF2 made the structures and vibrations, from starts that learned potentials proposed, and r²SCAN+rVV10, optB88-vdW and RPBE are single points on those structures. optB88-vdW is close kin to rev-vdW-DF2, so their agreement shows little. RPBE has no dispersion, so it binds large fragments too weakly, to the slab and to each other. A star marks what is adsorbed. Energies are electronic, with no zero-point energy unless they say so. PET-MAD ran with D3 dispersion. The slab is Mo64, with its lowest 32 atoms held, in a cell of 1.12 nm² by 25 Å, with a dipole correction. Its k-mesh is 2×2 shifted for structures and 3×3 for energies, which are extrapolated from a Gaussian smearing of 0.2 eV. Each energy had a search for lower electronic states. rev-vdW-DF2's also tested for a magnet, and the other methods have spin only where it found one. In a bond or a structure the slab's atoms are marked (s) and the layer's (l), and z is from the slab's highest atom under the layer alone. Atoms count as bonded within 1.22 times the sum of their covalent radii plus 0.1 Å, and hollows of different stacking aren't told apart. Wavenumbers are with the slab held still, so by the reduced mass the stretch of a bond to one of its atoms is too low, by up to about half where that atom is much the lighter. The layer is held still too, so the stretch of a heavy atom's bond to one of its light atoms can be several times too low. The layer's copies are spectators, and whatever the equation names is added to them. Every structure has that same count, which stay whole on the slab but are arranged anew, and its energy is taken against the layer alone, as its own search arranged it, which needn't be the lowest way. What is added can squeeze the spectators into the rest of a small cell, which can cost more than on a wide face at this coverage. Only a metal atom that is added, bare or in a complex, may bond to spectators, and not if one of its ligands is their like. Any other bond to one counts as another species, and so as another step. Whether such a layer would form, or last at a process's temperature, isn't tested here. Each reactant and product is at its lowest found, in a cell of its own with the whole layer.", "the_layer_alone_in_rev-vdW-DF2": {"copies_by_their_bonds": {"O to 3 Mo": 11, "O to 4 Mo": 1}}, "search": "The learned potential PET-MAD began 18 scans and 40 guesses with the bonds half made, tried tops in 64 further arrangements of the spectators, and refined the lowest. A further search put DFT's top on the clean face among the spectators. Another search began from a low pose of MoCpN(CO)* that DFT had relaxed, and DFT also tried pulling that apart. DFT tried only the lowest few paths, and a lower one may exist. Moves between sites, of the spectators too, are taken to be faster than the step.", "known_errors": ["Against 15 barriers of small molecules on Ru, Rh, Ir and NiAl, derived from measurements (three are those of functionals that match molecular beams, one of them RPBE), the mean absolute error was 0.41 eV (46% of the mean size) in rev-vdW-DF2, 0.50 (55%) in r²SCAN+rVV10, 0.35 (39%) in optB88-vdW and 0.16 (18%) in RPBE. On average rev-vdW-DF2 put the 7 from the gas 0.56 eV (77%) too low, the 5 splittings on the surface 0.29 eV (31%) too low and the 3 recombinations 0.28 eV (22%) too high. In rev-vdW-DF2, 29 differences between them of over 0.2 eV (0.87 on average) were 58% off, and 86% had the right sign. So rev-vdW-DF2 missed our pass mark (0.2 eV and 25%, with differences under 50% off and 85% right in sign). RPBE met it. Trends between faces are barely tested. No measured case had a halogen, a precursor or a large ligand, or was on Mo or a silicide.", "In all 26 whole reactions that were checked against tabulated enthalpies (of metal halides, carbonyls and RuO₄), all four methods put the way from the gaseous precursor to the film too far uphill, by a mean 1.6 to 1.9 eV a molecule (47% to 57% of the mean size). Their spread doesn't show this error, and how it's shared among the steps is unknown.", "That check is of clean faces. Among spectators only two values were checked, water's binding among O on Ru and CO's barrier to burning among O on Rh (with 0.44 of a layer, against the measured 0.5), and the mean absolute error was 0.18 eV (20% of the mean size) in rev-vdW-DF2, 0.33 (37%) in r²SCAN+rVV10, 0.18 (21%) in optB88-vdW and 0.27 (30%) in RPBE. These are too few for a pass.", "A lower arrangement may exist. A fragment that is no step's reactant has seldom had such a start.", "Of 161 random states and tops on covered faces, a search twice as long from another seed found one lower by over 0.1 eV for 29 (18%), by 1.12 eV at most, and only a higher one for 25. It found one for 1 of the 2 that had none.", "In 14 random cases with no spin in the narrower cells, VASP's r²SCAN+rVV10 gave the saddles' heights over their two ends within 0.008 eV of this program's on average (1.0% of their mean size), and 0.04 eV at worst."], "outcome": "The top is a saddle that was converged on DFT's forces, with a negative curvature along its mode. DFT relaxations from its two sides gave the structures before and after it. Those could stop at 0.05 eV/Å, so either may be a shelf and no true minimum.", "top_above_the_reactants_eV": {"covered": {"rev-vdW-DF2": 1.47, "r²SCAN+rVV10": 1.62, "optB88-vdW": 1.34, "RPBE": 1.36, "range": "0.28 eV, 19% of their mean size (0.28 eV without RPBE)"}, "clean": {"rev-vdW-DF2": 0.82, "r²SCAN+rVV10": 0.92, "optB88-vdW": 0.75, "RPBE": 0.61}}, "top_above_the_products_eV": {"covered": {"rev-vdW-DF2": 1.2, "r²SCAN+rVV10": 1.27, "optB88-vdW": 1.18, "RPBE": 1.4, "range": "0.22 eV, 17% of their mean size (0.09 eV without RPBE)"}, "clean": {"rev-vdW-DF2": 0.12, "r²SCAN+rVV10": 0.19, "optB88-vdW": 0.01, "RPBE": -0.36}}, "reaction_energy_eV": {"covered": {"rev-vdW-DF2": 0.27, "r²SCAN+rVV10": 0.35, "optB88-vdW": 0.17, "RPBE": -0.03, "range": "0.38 eV, 185% of their mean size (0.18 eV without RPBE)", "signs": "too near zero to tell"}, "clean": {"rev-vdW-DF2": 0.7, "r²SCAN+rVV10": 0.72, "optB88-vdW": 0.74, "RPBE": 0.97}}, "rise_of_the_top_from_the_clean_face_eV": {"r²SCAN+rVV10": 2.15, "optB88-vdW": 1.99, "RPBE": 2.35, "signs": "agree"}, "rates": {"about": "By transition-state theory, at kT/h over the highest in free energy of the top and the two sides, with no tunnelling, diffusion or count of equivalent paths. Where two fragments meet, a constant is per site, and is to be multiplied by both coverages. The adsorbate's atoms vibrate harmonically on a rigid slab, with imaginary modes and those under 50 cm⁻¹ raised to that, which understates the entropy of what is loosely bound. They leave out the layer's own vibrations and the entropy of its arrangements.", "°C": [200, 300, 400], "forward": {"rev-vdW-DF2_zero_point_change_to_the_top_eV": -0.01, "rev-vdW-DF2_prefactor_over_the_top_at_300_°C_per_s": "8.8e+12", "log10_rate_constant_per_s": {"rev-vdW-DF2": [-2.6, 0.1, 2.1], "r²SCAN+rVV10": [-4.2, -1.1, 1.0], "optB88-vdW": [-1.3, 1.2, 3.0], "RPBE": [-1.5, 1.1, 2.9], "range": [2.9, 2.3, 2.0], "range_without_RPBE": [2.9, 2.3, 2.0]}}, "backward": {"rev-vdW-DF2_zero_point_change_to_the_top_eV": -0.01, "rev-vdW-DF2_prefactor_over_the_top_at_300_°C_per_s": "5.9e+11", "log10_rate_constant_per_s": {"rev-vdW-DF2": [-0.9, 1.3, 2.9], "r²SCAN+rVV10": [-1.6, 0.7, 2.3], "optB88-vdW": [-0.7, 1.5, 3.0], "RPBE": [-3.0, -0.4, 1.4], "range": [2.3, 1.9, 1.6], "range_without_RPBE": [0.9, 0.8, 0.7]}}}, "in_rev-vdW-DF2": {"apart": {"MoCpN(CO)*": "Mo to 3 Mo; C to 4 Mo; O to 2 Mo; N to 3 Mo; Mo to a spectator's O", "MoCpN*": "Mo to 4 Mo; N to 3 Mo; Mo to a spectator's O", "CO*": "C to 1 Mo"}, "along_the_path": {"before": {"eV_against_the_top_on_the_structures_mesh": -0.46, "parting_Mo1–C12_Å": 2.54, "bonded": "Mo to 3 Mo; C to 4 Mo; N to 3 Mo; Mo to a spectator's O"}, "top": {"eV_against_the_top_on_the_structures_mesh": 0.0, "parting_Mo1–C12_Å": 3.13, "bonded": "Mo to 3 Mo; C to 2 Mo; N to 3 Mo; Mo to a spectator's O"}, "after": {"eV_against_the_top_on_the_structures_mesh": -0.13, "parting_Mo1–C12_Å": 3.94, "bonded": "Mo to 3 Mo; C to 2 Mo; N to 3 Mo; Mo to a spectator's O"}}, "at_the_top": {"bonds_to_the_slab_Å": {"Mo1–Mo(s)": [2.69, 2.79, 3.19], "C12–Mo(s)": [2.01, 2.59], "N14–Mo(s)": [2.02, 2.05, 2.12]}, "own_bonds_Å": {"Mo1–C2": 2.33, "Mo1–C4": 2.31, "C2–C4": 1.43, "Mo1–C6": 2.34, "C4–C6": 1.43, "Mo1–C8": 2.36, "C6–C8": 1.42, "Mo1–C10": 2.36, "C2–C10": 1.42, "C8–C10": 1.43, "C12–O13": 1.18, "Mo1–N14": 2.02}, "bader_charge_e": -0.49, "bader_charges_e": {"Mo1": 1.36, "C2": -0.12, "C4": -0.12, "C6": -0.11, "C8": -0.12, "C10": -0.11, "C12": 0.56, "O13": -1.11, "N14": -1.25}, "work_function_eV": {"the_layer_alone": 5.94, "with_it": 4.9}, "wavenumbers_cm-1": "104i 55 65 88 126 143 162 215 314 325 328 347 360 417 434 465 577 582 651 810 817 821 840 872 916 933 998 1005 1052 1055 1109 1248 1345 1349 1412 1415 1759 3136 3138 3147 3150 3156", "to_the_nearest_spectators_Å": ["Mo1–O(l) 1.95", "H5–O(l) 2.41", "C12–O(l) 2.80"], "structure_Å": "Mo1 0.00 0.00 2.15; C2 -0.12 -1.43 3.98; H3 0.51 -2.32 3.97; C4 -1.42 -1.32 3.40; H5 -1.99 -2.13 2.95; C6 -1.85 0.03 3.57; H7 -2.79 0.44 3.20; C8 -0.82 0.76 4.23; H9 -0.83 1.82 4.46; C10 0.25 -0.15 4.48; H11 1.21 0.11 4.93; C12 2.75 1.39 1.61; O13 2.62 0.99 2.71; N14 -1.14 1.36 1.17; Mo(s) 1.09 -0.17 -0.30; Mo(s) 0.22 2.35 0.00; Mo(s) -1.67 -0.28 -0.08; Mo(s) 3.77 -0.11 -0.25; Mo(s) 2.97 2.42 -0.11; Mo(s) -2.49 2.35 0.04; O(l) 1.38 -1.18 1.43; O(l) -2.24 -3.65 1.10; O(l) 3.29 4.09 1.11"}}, "notes": ["MoCpN* is bound differently on the clean face (Mo to 4 Mo; C to 1 Mo (×2); C to 3 Mo; H to 1 Mo; N to 3 Mo), so the two faces' values are of unlike states.", "Where a top lies below the reactants or the products, the barrier is only the rise to the higher of those."], "run_times": ["a search for a fragment's layers with the learned potential PET-MAD (89 atoms): 1,288 s on 16 vCPUs (AMD EPYC).", "anneals by molecular dynamics, and relaxations with a learned potential, and not DFT (76 atoms): 125 s on one shared H100.", "relaxations with a learned potential, and not DFT (76 atoms): 2 s on one shared H100.", "rev-vdW-DF2 relaxation of a slab in our DFT code, 5 runs (76 atoms): 40 to 151 s each on 16 vCPUs (AMD EPYC, Intel Xeon).", "rev-vdW-DF2 single point on a slab in our DFT code, with a search for lower electronic states, 4 runs (76 to 90 atoms): 20 to 485 s each on 16 vCPUs (AMD EPYC).", "a search for a fragment's poses with the learned potential PET-MAD (78 atoms): 654 s on 16 vCPUs (AMD EPYC).", "a search for a step's saddles with the learned potential PET-MAD, 4 runs (78 to 90 atoms): 472 to 3,562 s each on 16 vCPUs (AMD EPYC, Intel Xeon).", "a search for a fragment's poses among spectators with the learned potential PET-MAD (90 atoms): 404 s on 16 vCPUs (Intel Xeon).", "rev-vdW-DF2 search for a saddle and its ends in our DFT code, with the learned potential PET-MAD choosing the steps, 3 runs (90 atoms): 1,207 to 3,539 s each on 16 vCPUs (AMD EPYC, Intel Xeon).", "r²SCAN+rVV10 single point on a slab in our DFT code, with a search for lower electronic states, 2 runs (76 to 90 atoms): 150 to 229 s each on 16 vCPUs (AMD EPYC).", "optB88-vdW single point on a slab in our DFT code, with a search for lower electronic states, 2 runs (76 to 90 atoms): 65 to 68 s each on 16 vCPUs (AMD EPYC).", "RPBE single point on a slab in our DFT code, with a search for lower electronic states, 2 runs (76 to 90 atoms): 35 to 52 s each on 16 vCPUs (AMD EPYC).", "rev-vdW-DF2 force constants of an adsorbate by finite differences in our DFT code, 3 runs (90 atoms): 475 to 1,310 s each on 16 vCPUs (AMD EPYC, Intel Xeon)."]}